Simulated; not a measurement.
{"fragment": "Co", "formula": "Co", "face": "CoSi₂(110)", "about": "Part of a network of reactions for the thermal atomic layer deposition of CoSi2 on itself. The slab was cut from the crystal at rev-vdW-DF2's lattice (a = 5.349 Å), and is 7.6 Å thick, with its lowest 60% of atoms held and Co and Si outermost. In rev-vdW-DF2 its surface energy is 16% above that of the lowest face that was tried, (111), at chemical potentials midway between those of the film's equilibria with its two neighbouring solids. In rev-vdW-DF2's tests of this slab with Cl, CO and an adatom, a finer k-mesh than the energies' moved an energy of adsorption by up to 0.03 eV (1.8%), a wider cell (where the site was the same) by 0.02 eV (1.3%), and more held layers by 0.03 eV (1.8%), where the percentages are of those energies' mean size.", "method": "Plane-wave PAW DFT. rev-vdW-DF2 made the structures and vibrations, from starts that learned potentials proposed, and r²SCAN+rVV10, optB88-vdW and RPBE are single points on those structures. optB88-vdW is close kin to rev-vdW-DF2, so their agreement shows little, and RPBE has no dispersion, so it binds large fragments too weakly. A star marks what is adsorbed. Each fragment is alone in its cell on a clean face, where a film that grows is crowded and rough. Energies are electronic, with no zero-point energy unless they say so. The slab is Co30Si60, with its lowest 54 atoms held, in a cell of 1.21 nm² by 22.5 Å, with a dipole correction. Its k-mesh is 2×2 shifted for structures and 3×3 shifted for energies, which are extrapolated from a Gaussian smearing of 0.2 eV. Each energy had a search for lower electronic states. rev-vdW-DF2's also tested for a magnet, and the other methods have spin only where it found one. Free molecules and solids were relaxed in rev-vdW-DF2 too, in cells and meshes of their own, and each method has one cutoff for them and the slab. Atoms count as bonded within 1.22 times the sum of their covalent radii plus 0.1 Å, and hollows of different stacking aren't told apart. Wavenumbers are with the slab held still, so by the reduced mass the stretch of a bond to one of its atoms is too low, by up to about half where that atom is much the lighter.", "search": "The learned potential PET-MAD relaxed 32 starts, which were made by docking it at random sites. Another learned potential relaxed 48 more starts. DFT relaxed 2 of the proposed structures.", "known_errors": ["Against 9 binding energies of H, O and small molecules on Ru, Rh and Ir, derived from measurements, the mean absolute error was 0.33 eV (29% of the mean size) in rev-vdW-DF2, 0.49 (43%) in r²SCAN+rVV10, 0.33 (29%) in optB88-vdW and 0.29 (25%) in RPBE. In rev-vdW-DF2, all of them were too strong. RPBE's error is mostly that of NH₃ and two alkanes, which it binds too weakly or not at all. In rev-vdW-DF2, 7 differences between them of over 0.2 eV (0.61 on average) were 25% off, and 100% had the right sign. So rev-vdW-DF2 missed our pass mark (0.2 eV and 25%, with differences under 50% off and 85% right in sign). Trends between faces are barely tested. No measured case had a halogen, a precursor or a large ligand, or was on Mo or a compound.", "A random 75 early fragments were searched again, about three times as hard and from another seed. In rev-vdW-DF2 that found a state over 0.1 eV lower (3% of a mean formation energy) in 6 of them, by at most 0.8 eV. The larger ones among them had had about 50 to 65 starts on PET-MAD, where later ones have 112."], "formation_energy_eV": {"reaction": "Co(solid) → Co*", "rev-vdW-DF2": -1.18, "r²SCAN+rVV10": -1.08, "optB88-vdW": -1.07, "RPBE": -1.26, "range": "0.19 eV, 17% of their mean size (0.11 eV without RPBE)", "signs": "agree"}, "in_rev-vdW-DF2": {"bonded": "Co to 4 Co and 6 Si", "bonds_to_the_slab_Å": {"Co1–Si(s)": [2.33, 2.33, 2.37, 2.37, 2.37, 2.37], "Co1–Co(s)": [2.61, 2.61, 2.64, 2.64]}, "bader_charge_e": -0.25, "work_function_eV": {"clean": 5.09, "with_it": 5.11}, "d_band_centre_of_the_bonded_atoms_when_clean_eV": -1.32, "largest_move_of_a_slab_atom_Å": 0.1, "wavenumbers_cm-1": "207 211 218", "poses_and_their_eV_above_it_on_the_structures_mesh": [["Co to 4 Co and 6 Si", 0.0], ["Co to 2 Co and 2 Si", 2.33]], "structure_Å": "Co1 0.00 0.00 -0.07; Co(s) 0.62 -1.77 -1.88; Co(s) -0.62 1.77 -1.88; Si(s) 1.31 0.46 -1.94; Si(s) -1.31 -0.46 -1.94; Co(s) -2.49 -0.87 -0.01; Co(s) 2.49 0.87 -0.01; Si(s) -0.65 -2.27 0.05; Si(s) -1.93 1.37 0.05; Si(s) 1.93 -1.37 0.05; Si(s) 0.65 2.27 0.05"}, "run_times": ["a search for a fragment's poses with the learned potential PET-MAD (91 atoms): 85 s on 16 vCPUs (Intel Xeon).", "relaxations with a learned potential, and not DFT (91 atoms): 6 s on one shared H100.", "rev-vdW-DF2 relaxation of a slab, 3 runs (90 to 91 atoms): 25 to 133 s each on 16 vCPUs (AMD EPYC).", "rev-vdW-DF2 single point on a slab, with a search for lower electronic states, 3 runs (90 to 91 atoms): 28 to 221 s each on 16 vCPUs (AMD EPYC).", "r²SCAN+rVV10 single point on a slab, with a search for lower electronic states, 2 runs (90 to 91 atoms): 115 to 234 s each on 16 vCPUs (AMD EPYC, Intel Xeon).", "optB88-vdW single point on a slab, with a search for lower electronic states, 2 runs (90 to 91 atoms): 46 to 88 s each on 16 vCPUs (Intel Xeon).", "RPBE single point on a slab, with a search for lower electronic states, 2 runs (90 to 91 atoms): 50 to 63 s each on 16 vCPUs (Intel Xeon).", "rev-vdW-DF2 force constants of an adsorbate by finite differences in the DFT code (91 atoms): 68 s on 16 vCPUs (AMD EPYC)."]}